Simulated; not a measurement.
{"formula": "AgAuF4", "space_group": "I4/mcm", "property": "point defect", "of": {"defect": "Cd on Ag's site"}, "method": {"name": "r²SCAN supercell at one k-point, searched from several starting structures in PBEsol, corrected for its size, and set against HSE06's band edges", "program": "VASP 6.6.1, with our DFT code for the band edges and the permittivity, and pydefect 0.10.1 for the correction", "known_error": "Twenty donors' levels were 0.15 eV from measured ones on average, but the seven deeper than 0.1 eV were 0.4 off and the worst 1.4; formation energies were 0.5 eV off for Schottky and Frenkel pairs, nearly all in halides, and a like calculation of neutral oxygen vacancies was 0.8 eV off."}, "notes": ["Charges from +1 to −3 were calculated, in a supercell of 60 atoms whose images lie 10.5 Å apart. There, at one mean-value k-point, away from Γ, VASP relaxed 17 defect structures with PBEsol, and then, with r²SCAN, the best at each charge that the defect held. A relaxation stops, often at its first step in the second functional, once it is predicted to gain under 4 meV more in the first or 8 meV in the second, and that gain is counted. One that runs out of steps may have up to 50 meV left. The size correction (after Kumagai and Oba) uses a static permittivity of 5.6 to 6.9 by axis.", "The band edges are HSE06's, by our DFT code, 2.7 eV apart. Aligned by the mean electrostatic potential, HSE06's valence-band top lies 0.91 eV below r²SCAN's, and its conduction-band bottom 0.59 eV above r²SCAN's, whose gap is 1.17 eV with the supercell's settings. These values leave out spin–orbit coupling, which narrows the ground state's gap by 0.03 eV. Unless it is said below, a deep level stays put while those edges move, so its depth changes by that edge's shift.", "Only the nearest neighbours are listed, so longer bonds may be left out.", "The remaining notes are on the crystal's structure and ground state.", "r²SCAN puts Cu's and Ag's filled d levels too high, so such a compound's gap is typically 1 to 2 eV too narrow, and can close."], "caution": "Some of these results are doubtful; see the notes after them.", "values": {"stable_charges": null, "transition_levels": null, "formation_energy_with_fermi_level_at_valence_band_top_eV": null, "formation_energy_with_fermi_level_in_mid_gap_eV": null}, "structure": {"cell": {"a": 5.731, "c": 10.746}, "sites": [["Ag", "4a", 0, 0, 0.25], ["Au", "4d", 0, 0.5, 0], ["F", "16l", 0.1709, 0.6709, 0.1277]], "relaxed_in": "r²SCAN", "starting_structure": "a measured one from the Crystallography Open Database"}, "ground_state": {"method": "r²SCAN", "program": "our DFT code", "energy_above_hull_meV_per_atom": 0, "magnetic_order": "none"}, "notes_on_the_results": {"notes": ["The defect's levels aren't settled, since at a charge of −2 and −3 a run didn't finish or didn't settle.", "The study goes on without counting those runs of the defect, so none of the numbers below is settled. That leaves no calculated state at a charge of −3, though one there may be stable. It may lie far lower, so any formation energy below may be far too high, and any charge beyond those that were calculated is a guess. As the Fermi level rises through the gap, the defect's charge goes from +1 to 0. (+1/0) lies 1.72 eV above the valence-band top and 0.94 eV below the conduction-band bottom: its electron traps itself on a single Au (one with 4 F neighbours). That comes from the closed shell's own orbital, counted from the band edge, which avoids the self-interaction that spreads such a carrier. This level moves with that edge, so HSE06's shift is no part of its depth. In our tests an electron that spreads this far over its neighbours came out up to 1 eV deeper than in HSE06, where that charge often wasn't stable.", "At a charge of +1, it has 8 F at 2.37 Å, where Ag had 8 F at 2.50 Å. At a charge of 0 the defect has the trapped electron. 46% of its orbital is on one Au, with 35% in all on four F nearby. The Au's 4 bonds to F, of 1.95 to 1.98 Å, lengthen by between 0.09 and 0.13 Å.", "Formation energy, not settled: 0.66 eV with the Fermi level in mid-gap (−0.68 eV at the valence-band top and 1.04 eV at the conduction-band bottom), under the conditions of growth that favour the defect most, with chemical potentials, counted from the elements at 0 K, of −4.18 eV for Cd and −1.13 eV for Ag, in equilibrium with elemental Au, solid CdF₂ from the Materials Project and solid CdAu₂F₈ from the Materials Project. Where the energy is below zero, the defect would form until it had moved the Fermi level.", "At a charge of 0 the defect can capture a hole from the valence-band top, which frees 1.72 eV. Its luminescence isn't settled, since its levels aren't, so these numbers are only for information. The atoms then move, by 1.9 amu^½ Å in mass-weighted distance, and give 0.43 eV to phonons, so the emission peaks at 1.29 eV. Of that relaxation, 0.11 eV is the correction for the cell's size, mostly for the ions' polarisation beyond it. The motion and its forces are only those within the cell. By the forces that set off that motion, the phonons' mean energy is 44 meV, and so the Huang–Rhys factor is 9.8. That makes the band 0.33 eV wide at half its height in the cold, and 0.39 eV at 300 K. The two states' parabolas cross 0.95 eV up, which is the classical barrier to capture without light. Any error in HSE06's gap passes into these energies.", "At a charge of −2 and −3 at least one starting structure didn't settle, or rearranged the whole cell, and is left out. At a charge of −1 the extra electrons spread widely from each of the search's usual starting structures that settled in PBEsol, whose conduction band lies too low. A DX centre isn't ruled out."]}, "run_times": {"this_property": ["Our DFT code, r²SCAN single point, 2 runs (12 atoms): 8 s (75 k-points) and 9 s (245 k-points) on 4 vCPUs (AMD EPYC).", "Our DFT code, HSE06 single point with band energies (12 atoms, 5×5×5 k-mesh, bands at 1 k-point): 54 s on 16 vCPUs (AMD EPYC).", "Our DFT code, r²SCAN single point with band energies (12 atoms, 5×5×5 k-mesh, bands at 4 k-points): 8 s on 4 vCPUs (AMD EPYC).", "Our DFT code, r²SCAN DFPT Γ-point phonons, permittivity and Born charges with their ground state (12 atoms, 147 k-points, further k-points of its own for the field's response): 42 s on 16 vCPUs (AMD EPYC).", "pydefect, finite-size charge corrections, 20 runs: 2 to 3 s each on 4 vCPUs, summing to 51 s.", "Its runs, timed or not, include those on the perfect crystal, and any on an element, but not those behind its hull of competing phases."]}}